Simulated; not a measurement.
{"formula": "Sr2CdGe2OS6", "space_group": "P-42_1m", "property": "relaxed structure and ground state", "method": {"name": "SCAN", "program": "VASP 6.6.1", "in_general": "The crystal is relaxed with density functional theory in VASP, a plane-wave PAW code, using SCAN, a meta-GGA functional, with spin. DFT starts from a learned potential's guess (PET-MAD or PET-OMat) where that lies near the starting structure, and from the starting structure too where the guess goes far. A few collinear magnetic orders are tried wherever a moment survives, and the relaxation keeps the starting symmetry unless such an order lowers it. All this is at 0 K, for perfectly ordered crystals, without zero-point energy, spin–orbit coupling, a Hubbard U or long-range dispersion forces. VASP gives the energies, forces and stresses, and our own optimiser moves the atoms and the cell, with the stress corrected for the finite cutoff."}, "structure": {"cell": {"a": 9.626, "c": 6.215}, "sites": [["Sr", "4e", 0.1554, 0.6554, 0.4885], ["Cd", "2a", 0, 0, 0], ["Ge", "4e", 0.3758, 0.8758, 0.0952], ["O", "2c", 0, 0.5, 0.7852], ["S", "4e", 0.3665, 0.8665, 0.7491], ["S", "8f", 0.0625, 0.1838, 0.7331]], "relaxed_in": "SCAN", "starting_structure": "a measured one from the Crystallography Open Database", "before_relaxation": {"space_group": "P-42_1m", "cell": {"a": 9.608, "c": 6.208}, "sites": [["Sr", "4e", 0.1563, 0.6563, 0.4885], ["Cd", "2a", 0, 0, 0], ["Ge", "4e", 0.3757, 0.8757, 0.0952], ["O", "2c", 0, 0.5, 0.7896], ["S", "4e", 0.3658, 0.8658, 0.75], ["S", "8f", 0.0624, 0.1842, 0.734]]}}, "values": {"volume_Å3_per_atom": 24.0, "density_g_per_cm3": 3.7, "formation_energy_eV_per_atom": -1.393, "band_gap_eV": 2.82, "least_direct_gap_eV": 2.89, "magnetic_order": "none"}, "measured": ["The calculation began from the structure of COD 7245028 (Tian et al., RSC Advances, 2022, doi:10.1039/D2RA02605H)."], "notes_on_the_results": {"notes": ["Relaxed Sr₂CdGe₂OS₆: space group P-42_1m, 24 atoms in the primitive cell, 24.00 Å³ per atom, 3.70 g/cm³", "Neighbours: Sr has 1 O at 2.81 Å and 7 S at 3.02 to 3.30 Å. Cd has 4 S at 2.50 Å [CdS₄ tetrahedron, angles 97 to 116°]. Ge has 1 O at 1.85 Å and 3 S (1 at 2.15 and 2 at 2.22 Å) [GeOS₃ tetrahedron, angles 100 to 117°]. O has 2 Ge at 1.85 Å (133° apart) and 2 Sr at 2.81 Å. S1 has 1 Ge at 2.15 Å and 3 Sr (2 at 3.16 and 1 at 3.30 Å). S2 has 1 Ge at 2.22 Å, 1 Cd at 2.50 Å (Ge–S–Cd 110°) and 2 Sr at 3.02 and 3.06 Å. The shortest Ge–Ge distance is 3.38 Å, Sr–Ge 3.75 Å and Cd–Ge 3.86 Å.", "Formation energy: −1.393 eV per atom, from fcc Sr (space group Fm-3m, ferromagnetic in SCAN, unlike the real metal), hcp Cd (space group P6_3/mmc), Ge (space group Fd-3m), O₂ molecules and orthorhombic S₈ (space group Fddd).", "Magnetism: no moments survive from a start with parallel spins.", "Band gap (SCAN): 2.82 eV, indirect, from Z to Γ. The least direct gap is 2.89 eV, at Γ."]}, "run_times": {"this_calculation": ["The learned potential PET-MAD, first guess at the structure, which DFT may not use (24 atoms): 12 s on 4 vCPUs (AMD EPYC).", "VASP, SCAN single point (24 atoms, 8 k-points, spin-polarised, light settings): 12 min on 4 vCPUs (AMD EPYC).", "VASP, SCAN single point (24 atoms, 45 k-points): 7.6 min on 16 vCPUs (AMD EPYC).", "The learned potential PET-OMat, finite-difference Hessian to precondition DFT's relaxation (24 atoms): 10 s on 4 vCPUs (AMD EPYC).", "VASP, SCAN relaxation (24 atoms, 8 k-points, 3 steps): 13 min on 16 vCPUs (AMD EPYC).", "VASP, SCAN single point with band energies (24 atoms, 16 k-points, bands at 59 k-points): 19 min on 16 vCPUs (AMD EPYC).", "Together these used 11 vCPU-hours."]}}